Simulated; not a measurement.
{"subject": "Segregation of Ti in place of Al to the coincidence interface of Al-terminated θ-CuAl2(001) with two sheets of graphene", "series": ["Guests in place of Al at the coincidence interface of Al-terminated θ-CuAl2(001) with two sheets of graphene, in which the guest changes", "Ti in place of Al at the interfaces of CuAl2 (θ phase), in which the other material or the faces that meet changes"], "method": "Plane-wave PAW r²SCAN+rVV10, at a cutoff of 450 eV, with no spin–orbit coupling, zero-point energy or entropy. The periodic cell has 170 sites and one guest for every 1.08 nm² of the interface, 8.5 Å from its images. Its size is fixed, and its second interface, whose atoms are held, is 13.3 Å away across the CuAl2. The learned potential PET-MAD proposed forms at the interface from 92 starts. r²SCAN+rVV10 relaxed 8 of those forms, mostly the likeliest to be lowest. The perfect crystal, in a cell of 96 sites, was searched likewise. Throughout, the perfect crystal included, the guest replaces one Al atom. It may prefer another sort of site, which isn't compared here. A guest beside a vacancy wasn't tried, and a large one may lie lower there. Nor was it tried on the sites of the C or inside that, where it may lie lower. Relaxations ran to 0.015 eV/Å, looser than the program's default, on 5 k-points with a Gaussian smearing of 0.25 eV. Each energy is a single point on 27 k-points, at a smearing of 0.15 eV, with a search for lower electronic states, extrapolated to no smearing. In those the program solves a few k-points and interpolates to the rest, which isn't its default, and the search's trials take a coarser mesh. The other cells' meshes are about as dense. The other methods are such single points on r²SCAN+rVV10's lowest structures, scaled to their own volume of CuAl2: rev-vdW-DF2 (390 eV, lengths × 1.0121) and RPBE+D4 (390 eV, lengths × 0.9952). Neighbours are an element's atoms up to 1.25 times as far as its nearest. A Bader charge is left out where the program warned that the basins are ill-defined. A segregation energy is a form's energy less that of the guest's lowest form in the perfect crystal, so a negative one means that the interface binds it. Whether the guest would dissolve or precipitate isn't tested.", "known_errors": "In our tests on 6 cases at interfaces, twice the area moved the lowest segregation energy by 0.04 eV on average (8% of the mean size, and at most 0.11 eV), and the change in the work of separation by 0.07 eV on average (8% of the mean size, and at most 0.18 eV). Harder searches on other potentials found a form over 0.05 eV lower, in the bulk or at the interface, in none of 20 random cases, and on the faces in 4 of 20. None of those tests had a compound wire or SiO2. ", "lab_check": "Too few measurements could be compared to pass or fail our segregation energies at interfaces. Against the only one, a loosely measured enthalpy at Al's interface with Al₂O₃, r²SCAN bound the guest too weakly, by 57% of the measured size.", "clean_interface": {"method": "r²SCAN+rVV10", "surface_cells_of_wire_and_partner": [3, 20], "angle_between_their_shortest_lattice_vectors_deg": 15.0, "wire_strain_percent": 0, "partner_principal_strains_percent": [3.5, -0.4], "wire_thickness_A": 13.3, "partner_thickness_A": 6.5, "wire_atoms_in_a_full_layer": 18, "wire_atoms_added_at_the_interface": 0, "wires_outer_layers": [{"atoms": 12, "spacing_from_the_partners_first_layer_A": 3.49}, {"atoms": 6, "spacing_from_the_partners_first_layer_A": 4.45}], "pairs_across_the_interface": {"Al-C": {"shortest_A": 3.5}, "Cu-C": {"shortest_A": 4.48}}, "work_of_separation_J_m2": 0.35, "work_of_parting_one_layer_within_the_wire_J_m2": 2.4, "found_by": "learned potentials' searches over translations and the number of the wire's formula units, with the lowest forms relaxed in r²SCAN+rVV10. The orientation and termination were chosen, and the interface was kept sharp."}, "doubts": ["Some of these results are doubtful; see the notes after them."], "in_the_perfect_crystal": [{"form": "in place of Al", "r²SCAN+rVV10": {"site_without_the_guest": {"neighbours": "4 Cu at a mean 2.55 Å and 11 Al at a mean 3.04 Å", "Voronoi_volume_A3": 15.5}, "guest_to_neighbours_A": {"Cu": [2.65, 2.66, 2.66, 2.67], "Al": [2.69, 2.88, 2.88, 2.96, 2.96, 2.97, 2.97, 3.1, 3.1, 3.27, 3.28]}, "guest_Voronoi_volume_A3": 15.8, "largest_move_of_the_host_A": 0.15, "guest_Bader_charge_e": 1.13, "guest_Hirshfeld_moment_muB": 0.0}, "rev-vdW-DF2": {"guest_Hirshfeld_moment_muB": 0.0}, "RPBE+D4": {"guest_Hirshfeld_moment_muB": 0.0}}], "at_the_interface": [{"form": "in place of Al, 4.0 Å from the plane", "such_places_per_nm2": 1.86, "r²SCAN+rVV10": {"site_without_the_guest": {"neighbours": "4 Cu at a mean 2.57 Å and 11 Al at a mean 3.00 Å", "Voronoi_volume_A3": 15.1}, "guest_to_neighbours_A": {"Cu": [2.61, 2.61, 2.62, 2.62], "Al": [2.75, 2.79, 2.83, 2.91, 2.94, 3.06, 3.06, 3.1, 3.11, 3.17, 3.19]}, "guest_Voronoi_volume_A3": 15.4, "largest_move_of_the_host_A": 0.29, "guest_Hirshfeld_moment_muB": 0.0, "segregation_energy_eV": 0.1}, "rev-vdW-DF2": {"guest_Hirshfeld_moment_muB": 0.0}, "RPBE+D4": {"guest_Hirshfeld_moment_muB": 0.0}}, {"form": "in place of Al, 4.0 Å from the plane", "such_places_per_nm2": 1.86, "r²SCAN+rVV10": {"site_without_the_guest": {"neighbours": "4 Cu at a mean 2.57 Å and 11 Al at a mean 3.00 Å", "Voronoi_volume_A3": 15.1}, "guest_to_neighbours_A": {"Cu": [2.6, 2.61, 2.62, 2.62], "Al": [2.75, 2.79, 2.83, 2.92, 2.92, 3.06, 3.06, 3.1, 3.11, 3.18, 3.19]}, "guest_Voronoi_volume_A3": 15.4, "largest_move_of_the_host_A": 0.28, "guest_Hirshfeld_moment_muB": 0.0, "segregation_energy_eV": 0.13}}, {"form": "in place of Al, 4.0 Å from the plane", "such_places_per_nm2": 0.93, "r²SCAN+rVV10": {"site_without_the_guest": {"neighbours": "4 Cu at a mean 2.57 Å and 11 Al at a mean 3.00 Å", "Voronoi_volume_A3": 15.1}, "guest_to_neighbours_A": {"Cu": [2.6, 2.61, 2.61, 2.62], "Al": [2.76, 2.77, 2.82, 2.93, 2.94, 3.07, 3.07, 3.07, 3.08, 3.17, 3.19]}, "guest_Voronoi_volume_A3": 15.4, "largest_move_of_the_host_A": 0.22, "guest_Hirshfeld_moment_muB": 0.0, "segregation_energy_eV": 0.14}}, {"form": "in place of Al, 4.0 Å from the plane", "such_places_per_nm2": 0.93, "r²SCAN+rVV10": {"site_without_the_guest": {"neighbours": "4 Cu at a mean 2.56 Å and 11 Al at a mean 3.00 Å", "Voronoi_volume_A3": 15.1}, "guest_to_neighbours_A": {"Cu": [2.6, 2.6, 2.61, 2.62], "Al": [2.76, 2.78, 2.82, 2.91, 2.93, 3.07, 3.07, 3.09, 3.09, 3.17, 3.19]}, "guest_Voronoi_volume_A3": 15.4, "largest_move_of_the_host_A": 0.22, "guest_Hirshfeld_moment_muB": 0.0, "segregation_energy_eV": 0.18}}, {"form": "in place of Al, 4.0 Å from the plane (the tightest site)", "such_places_per_nm2": 1.86, "r²SCAN+rVV10": {"site_without_the_guest": {"neighbours": "4 Cu at a mean 2.57 Å and 11 Al at a mean 3.00 Å", "Voronoi_volume_A3": 15.1}, "guest_to_neighbours_A": {"Cu": [2.59, 2.6, 2.6, 2.6], "Al": [2.75, 2.77, 2.82, 2.94, 2.94, 3.03, 3.04, 3.11, 3.12, 3.17, 3.18]}, "guest_Voronoi_volume_A3": 15.3, "largest_move_of_the_host_A": 0.15, "guest_Hirshfeld_moment_muB": 0.0, "segregation_energy_eV": 0.24}}, {"form": "in place of Al, 4.0 Å from the plane", "such_places_per_nm2": 1.86, "r²SCAN+rVV10": {"site_without_the_guest": {"neighbours": "4 Cu at a mean 2.57 Å and 11 Al at a mean 3.00 Å", "Voronoi_volume_A3": 15.1}, "guest_to_neighbours_A": {"Cu": [2.6, 2.6, 2.6, 2.6], "Al": [2.74, 2.76, 2.81, 2.94, 2.94, 3.01, 3.02, 3.13, 3.13, 3.17, 3.17]}, "guest_Voronoi_volume_A3": 15.2, "largest_move_of_the_host_A": 0.17, "guest_Hirshfeld_moment_muB": 0.0, "segregation_energy_eV": 0.24}}, {"form": "in place of Al, 1.7 Å from the plane (the roomiest site)", "such_places_per_nm2": 1.86, "r²SCAN+rVV10": {"site_without_the_guest": {"neighbours": "2 Cu at a mean 2.46 Å and 8 Al at a mean 3.01 Å", "Voronoi_volume_A3": 20.4}, "guest_to_neighbours_A": {"Cu": [2.55, 2.55], "Al": [2.68, 2.81, 2.99, 3.02, 3.04, 3.04, 3.09, 3.11], "C": [3.39, 3.54, 3.63, 3.92, 3.92, 3.98, 4.13, 4.13]}, "guest_Voronoi_volume_A3": 20.2, "largest_move_of_the_host_A": 0.36, "guest_Hirshfeld_moment_muB": 0.77, "segregation_energy_eV": 0.63}}], "lowest_form": {"segregation_energy_eV": {"r²SCAN+rVV10": 0.1, "rev-vdW-DF2": 0.09, "RPBE+D4": 0.05}, "agreement": "In r²SCAN+rVV10 and rev-vdW-DF2 the guest prefers the bulk. In RPBE+D4 the value is within 0.05 eV of zero. They span 0.05 eV, or 50% of the largest."}, "cohesion": {"method": "The cell is parted between its two materials by 13 Å of vacuum, with a dipole correction, and relaxed. The change in the work of separation is the guest's energy on the faces less that in its lowest form at the interface (Rice and Wang's measure), so a positive one strengthens it and a negative one embrittles it. This is ideal brittle parting, with no plasticity, and it matters only as far as the guest gathers there. r²SCAN+rVV10 relaxed 3 of the potential's forms on the faces. The two materials stay joined at the cell's second interface.", "lab_check": "This sort missed its lab check, of the sign of a guest's effect on adhesion. With the guest in the lowest form that counted on either face, r²SCAN (in some cases r²SCAN+rVV10) had the right sign in 12 of 13 cases where it lowers a measured adhesion, and in 6 of 11 where it raises one (3 of 11 before we found values on oxides' faces unsound, and stopped counting them). With the guest kept on the wire's face those were 9 of 13 and 9 of 11. Most of the measurements are loose, and a bare face can be far more reactive than a real one.", "doubts": ["Some of these results are doubtful; see the notes after them."], "with_the_guest_on_the_face_of_the_wire": {"form": "in place of Al, 2.1 Å beneath the outermost plane of the face of CuAl2", "r²SCAN+rVV10": {"site_without_the_guest": {"neighbours": "4 Cu at a mean 2.57 Å and 11 Al at a mean 3.00 Å", "Voronoi_volume_A3": 15.1}, "guest_to_neighbours_A": {"Cu": [2.6, 2.61, 2.62, 2.63], "Al": [2.76, 2.79, 2.82, 2.92, 2.95, 3.06, 3.07, 3.09, 3.1, 3.16, 3.19]}, "guest_Voronoi_volume_A3": 15.4, "largest_move_of_the_host_A": 0.26, "guest_Hirshfeld_moment_muB": 0.0, "change_in_work_function_eV": 0.01, "segregation_energy_eV": 0.08}, "rev-vdW-DF2": {"guest_Hirshfeld_moment_muB": 0.0}, "RPBE+D4": {"guest_Hirshfeld_moment_muB": 0.0}, "change_in_work_of_separation_eV_per_guest": {"r²SCAN+rVV10": -0.02, "rev-vdW-DF2": -0.02, "RPBE+D4": 0.0}, "at_this_coverage": {"r²SCAN+rVV10": {"J_m2": 0.0, "percent_of_the_clean_work": -0.9}}, "agreement": "In r²SCAN+rVV10, rev-vdW-DF2 and RPBE+D4 the value is within 0.05 eV of zero."}, "with_the_guest_on_the_face_of_the_other_material": "No form there counted, so there's no value, though that parting may be the easier one.", "notes_on_the_results": {"doubts": ["In RPBE+D4, on the faces, the program questioned a state or an energy (dispersion_reference_change)."]}}, "structure": {"about": "The lowest form at the interface, relaxed in r²SCAN+rVV10, in Å, from the guest outwards. The interface is normal to z.", "cell": [[5.99, 5.99, 0.0], [-11.981, 5.99, 0.0], [-0.42, -0.42, 19.72]], "atoms": "Ti 0.00 0.00 0.00; Cu -2.00 1.06 1.29; Cu 1.07 -2.01 1.27; Cu -2.04 1.05 -1.26; Cu 1.06 -2.04 -1.27; Al -1.21 -1.22 2.15; Al 1.98 1.97 -0.12; Al -1.00 -1.00 -2.45; Al 0.20 1.99 2.12; Al 2.03 0.16 2.12; Al -0.97 -2.90 -0.10; Al -2.90 -0.98 -0.09; Al 0.03 1.93 -2.43; Al 1.93 0.04 -2.44; Al -0.99 3.01 -0.09; Al 3.03 -0.99 -0.11; Cu -2.02 0.98 -3.68; Cu 0.99 -2.00 -3.69; Cu 4.04 1.05 -1.28; Cu 4.12 1.06 1.17; Al -4.05 2.01 -0.14; Al 2.01 -4.05 -0.15; Al 0.31 -4.20 2.11; Al -4.20 0.31 2.13; Al 2.95 2.92 2.28; Al 0.05 -4.02 -2.51; Al -4.03 0.04 -2.50; Al -2.93 -2.92 -2.50; Al 3.12 -3.00 2.16; Al -3.01 3.11 2.17; Al 0.02 0.03 -4.88; Al -2.97 3.03 -2.52; Al 3.04 -2.97 -2.53; Cu -4.93 -1.89 1.19; Al -1.08 4.90 2.07; Al 4.91 -1.07 2.07; Cu -4.94 -1.96 -1.27; Cu 0.98 3.96 -3.66; Cu 3.96 1.00 -3.67; Al 1.92 1.93 -4.85; Al -1.02 4.95 -2.50; Al 4.95 -1.01 -2.51; C 0.06 -0.36 5.63; Al -2.91 4.92 -0.20; Al 4.93 -2.92 -0.19; C -0.34 1.03 5.64; Al -1.06 -2.94 -4.86; Al -2.97 -1.07 -4.86; Al -1.07 3.01 -4.84; Al 3.02 -1.03 -4.85; C 1.46 -0.77 5.64; C -0.94 -1.37 5.63; Al -5.90 0.10 -0.15; C 0.66 2.03 5.65; C -1.73 1.43 5.64; Al 6.10 0.09 -0.16; C 2.46 0.24 5.64; C -2.33 -0.96 5.64; C 2.06 1.63 5.65; C -2.74 0.43 5.65; C -0.54 -2.76 5.64; C 1.86 -2.16 5.64; Cu -2.05 0.98 -6.08; Cu 1.00 -1.99 -6.09; C 0.86 -3.16 5.65; C 0.26 3.43 5.65; Al 1.94 -4.04 -4.90; Al -4.07 1.94 -4.88; C -2.14 2.83 5.64; Al -5.95 1.97 -2.54; Al -6.07 2.13 2.20; C 3.85 -0.17 5.65; C -3.34 -1.96 5.64; C -1.13 3.83 5.64; C 3.06 2.63 5.64; C -1.54 -3.76 5.64; C 3.25 -2.56 5.65; C -4.13 0.84 5.64; C 4.26 -1.56 5.65; Cu 0.96 3.95 -6.07; Cu 6.98 -1.95 1.09; Cu 3.98 1.01 -6.08; Al -1.08 -1.08 -7.20; C 1.26 -4.56 5.66; Cu 6.98 -1.97 -1.33; C -3.53 3.23 5.64; Al -0.02 1.90 -7.20; Al 1.95 0.07 -7.21; C 4.86 0.84 5.65; Al 4.93 -2.92 -4.88; C -4.73 -1.56 5.65; Al -2.94 4.94 -4.89; C -4.53 2.23 5.64; C -5.13 -0.17 5.64; Al -5.95 0.02 -4.88; Al 6.03 0.06 -4.88; C 3.66 -3.96 5.64; C 2.65 -4.96 5.65; Cu -7.94 0.99 1.09; Cu -7.96 0.99 -1.33; Cu 6.99 -1.98 -3.71; C 5.65 -1.96 5.65; Al 0.05 -4.02 -7.21; C -3.94 4.63 5.64; Al -4.11 0.00 -7.20; Al 7.96 0.04 -2.54; Al 3.05 -2.92 -7.21; Al -2.97 3.01 -7.21; Al 2.99 3.03 -7.21; Al 8.12 -0.08 2.19; C 6.25 0.43 5.65; C -2.93 5.63 5.64; C -5.93 2.63 5.64; C -6.53 0.24 5.64; Cu 1.01 -1.95 -8.46; Cu -2.10 0.91 -8.45; C 6.65 -0.96 5.65; Al -1.09 4.93 -7.20; Al 4.95 -1.02 -7.22; Cu 3.99 -4.98 -6.10; Cu -7.98 1.00 -3.71; C -0.28 0.93 8.95; C 1.11 0.53 8.94; C -1.28 -0.07 8.97; C -6.93 1.63 5.64; C -0.89 -1.46 8.96; C 1.52 -0.86 8.96; C 0.51 -1.86 9.01; C -0.69 2.32 8.97; C 2.11 1.53 8.97; Cu 0.90 3.91 -8.45; C -2.68 0.33 9.02; Cu 4.01 1.04 -8.46; C -7.53 -0.77 5.64; C -1.89 -2.47 8.95; Cu 6.98 -1.99 -6.09; C 2.91 -1.27 8.96; Al -5.94 1.97 -7.21; C -2.08 2.73 8.95; C 1.71 2.92 8.98; C 0.92 -3.27 8.99; C 0.31 3.33 9.02; C -3.08 1.73 8.98; C -3.69 -0.68 8.97; C 3.51 1.13 9.02; C -3.28 -2.06 8.95; C 3.91 -0.27 9.01; C -1.48 -3.85 8.96; C 3.31 -2.66 8.94; C -0.09 -4.27 8.95; C 2.31 -3.66 8.96; C -2.48 4.12 8.95; C -4.48 2.12 8.97; C -5.08 -0.27 8.95; C 5.31 -0.67 8.97; C -5.48 1.13 8.94; C 4.70 -3.07 8.96; Cu 4.02 -4.96 -8.46; C 2.71 -5.06 8.99; Al 7.94 0.07 -7.21; C -3.87 4.53 8.96; C -4.88 3.52 9.02; C 5.70 -2.06 9.01; C -6.08 -1.26 8.97; C 6.30 0.33 8.94; Cu 7.01 -1.96 -8.46; C -6.87 1.54 8.96; C -7.47 -0.87 8.96; C 7.70 -0.07 8.95; C -7.87 0.53 9.01"}, "notes_on_the_results": {"doubts": ["In RPBE+D4, at the interface, the program questioned a state or an energy (dispersion_reference_change)."]}, "run_times": ["r²SCAN+rVV10 stresses of the perfect crystal, for its lattice, in the DFT code (6 atoms): 122 s on 16 vCPUs (AMD EPYC).", "relaxations with the learned potential PET-MAD, which propose the guest's sites, 3 runs (96 to 170 atoms): 49 to 575 s each on 16 vCPUs (AMD EPYC).", "r²SCAN+rVV10 relaxation, 15 runs (96 to 170 atoms): 96 to 2,494 s each on 8 vCPUs (AMD EPYC, AMD EPYC 9755, Intel Xeon).", "r²SCAN+rVV10 single point, with a search for lower electronic states, in the DFT code (96 atoms): 404 s on 8 vCPUs (Intel Xeon).", "r²SCAN+rVV10 single point, with a search for lower electronic states, in the DFT code (96 atoms): 459 s on 16 vCPUs (Intel Xeon Platinum 8488C).", "rev-vdW-DF2 stresses of the perfect crystal, for its lattice, in the DFT code (6 atoms): 88 s on 16 vCPUs (AMD EPYC).", "rev-vdW-DF2 single point, with a search for lower electronic states, in the DFT code, 2 runs (96 atoms): 165 to 251 s each on 8 vCPUs (AMD EPYC, Intel Xeon 6975P-C).", "RPBE+D4 stresses of the perfect crystal, for its lattice, in the DFT code (6 atoms): 64 s on 16 vCPUs (AMD EPYC).", "RPBE+D4 single point, with a search for lower electronic states, in the DFT code, 2 runs (96 atoms): 210 to 225 s each on 8 vCPUs (AMD EPYC, AMD EPYC 9755).", "r²SCAN+rVV10 relaxation, in which at least one calculation stopped for want of memory, 4 runs: 394 to 1,256 s each on 8 vCPUs (AMD EPYC, AMD EPYC 9755, Intel Xeon).", "r²SCAN+rVV10 relaxation, 2 runs (170 atoms): 979 to 1,052 s each on 16 vCPUs (AMD EPYC 9755, Intel Xeon 6975P-C).", "r²SCAN+rVV10 single point, with a search for lower electronic states, in the DFT code, 2 runs (170 atoms): 30 to 40 s each on one H200.", "r²SCAN+rVV10 single point, with a search for lower electronic states, in the DFT code, 8 runs (170 atoms): 31 to 41 s each on one H100.", "rev-vdW-DF2 single point, with a search for lower electronic states, in the DFT code, 2 runs (170 atoms): 23 to 29 s each on one H100.", "rev-vdW-DF2 single point, with a search for lower electronic states, in the DFT code, 2 runs (170 atoms): 19 to 22 s each on one H200.", "RPBE+D4 single point, with a search for lower electronic states, in the DFT code, 2 runs (170 atoms): 22 to 30 s each on one H100.", "RPBE+D4 single point, with a search for lower electronic states, in the DFT code, 2 runs (170 atoms): 18 to 20 s each on one H200.", "r²SCAN+rVV10 relaxation, 2 runs (170 atoms): 30 to 33 s each on one H100."]}